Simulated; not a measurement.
{"formula": "Mg3HgO4", "space_group": "Cmmm", "property": "point defect", "of": {"defect": "interstitial Hg"}, "method": {"name": "HSE06 supercell at one k-point, with the atoms held where r²SCAN left them after a search in PBEsol, and corrected for its size", "program": "VASP 6.6.1, with our DFT code for the band gap and the permittivities, and pydefect 0.10.1 for the correction", "known_error": "This sort of defect wasn't checked systematically, but donors' levels deeper than 0.1 eV were 0.3 eV from measured ones on average, and anion vacancies' 0.5 eV."}, "notes": ["Charges from +2 to 0 were calculated, in a supercell of 96 atoms whose images lie 10.8 Å apart. There, at one mean-value k-point, away from Γ, VASP relaxed eight defect structures with PBEsol, and then, with r²SCAN, the best at each charge that the defect held. A relaxation stops, often at its first step in the second functional, once it is predicted to gain under 4 meV more in the first or 8 meV in the second, and that gain is counted. One that runs out of steps may have up to 50 meV left. The size correction (after Kumagai and Oba) uses a static permittivity of 18 to 22 by axis.", "Only its likeliest places were calculated, so a lower one may have been missed. Only the nearest neighbours are listed, so longer bonds may be left out.", "The remaining notes are on the crystal's structure and ground state.", "The gap in r²SCAN is typically 20 to 30% too narrow, by our tests."], "caution": "Some of these results are doubtful; see the notes after them.", "values": {"host_band_gap_eV": 2.15, "stable_charges": null, "transition_levels": [{"charges": "+2/+1", "above_valence_band_eV": null, "below_conduction_band_eV": null}, {"charges": "+1/0", "above_valence_band_eV": null, "below_conduction_band_eV": null}]}, "structure": {"cell": {"a": 6.297, "b": 8.805, "c": 3.1}, "sites": [["Mg", "2a", 0, 0, 0], ["Mg", "4f", 0.25, 0.25, 0.5], ["Hg", "2b", 0.5, 0, 0], ["O", "4h", 0.2184, 0, 0.5], ["O", "4i", 0, 0.2371, 0]], "relaxed_in": "r²SCAN", "starting_structure": "a guess, made by putting other elements into a known structure and scaling its cell"}, "ground_state": {"method": "r²SCAN", "program": "our DFT code", "energy_above_hull_meV_per_atom": 171, "magnetic_order": "none"}, "notes_on_the_results": {"notes": ["VASP then ran HSE06 on four of the defect's structures and on the perfect cell, with the atoms held. Those are the states that were stable in r²SCAN or might become so, and the hybrid hasn't tested any other charge. The valence-band top is the perfect cell's highest level, moved by r²SCAN's step from its k-point to the true top, and the gap of 2.1 eV is HSE06's by our DFT code. These values leave out spin–orbit coupling, which narrows the ground state's gap by 0.05 eV.", "As the Fermi level rises through the gap, the defect's charge seems to go from +2 to +1, then 0. (+2/+1) isn't settled: at a charge of +1, the study in r²SCAN, with self-interaction taken out, traps its electron, and the hybrid binds it less than that study does, and by under 0.6 eV if at all, on a structure from that study. (+1/0) isn't settled: at a charge of +1, the study in r²SCAN, with self-interaction taken out, traps its electron, and the hybrid binds it less than that study does, and by under 0.6 eV if at all, on a structure from that study. It isn't known whether the defect can turn negative.", "Counting from the valence-band top, the study from r²SCAN's energies, in the same gap, has (+2/+1) at 1.28 eV; (+1/0) not settled. That study's energy at a charge of +1 isn't plain r²SCAN's, whose self-interaction tends to spread a carrier. The trapped electron's energy is taken from its orbital, as calculated in the same structure without that carrier. Not all of that study's levels are settled.", "At a charge of +2, it has 4 O at 2.04 to 2.43 Å, and one Mg atom has moved 1.3 Å away from it.", "With self-interaction taken out, the study in r²SCAN traps an electron 0.87 eV from the conduction-band bottom, at a charge of +1. Methods can differ by half an eV or more on such a carrier, even on one structure.", "These further numbers aren't settled. A state at a charge of +1 isn't counted, since a carrier is bound less than in r²SCAN with its self-interaction taken out. If it is counted, then by HSE06's own states, at +2, +1 and 0, (+2/+1) lies 0.47 eV below the conduction-band bottom, and (+1/0) lies 0.03 eV inside the conduction band."]}, "run_times": {"this_property": ["Our DFT code, r²SCAN single point (8 atoms, 120 k-points): 4 s on 4 vCPUs (AMD EPYC).", "Our DFT code, HSE06 single point with band energies (8 atoms, 225 k-points, bands at 4 k-points): 50 s on 16 vCPUs (AMD EPYC).", "Our DFT code, r²SCAN single point with band energies (8 atoms, 250 k-points, bands at 4 k-points): 4 s on 4 vCPUs (AMD EPYC).", "Our DFT code, r²SCAN DFPT Γ-point phonons, permittivity and Born charges with their ground state (8 atoms, 180 k-points, further k-points of its own for the field's response): 21 s on 16 vCPUs (AMD EPYC).", "pydefect, finite-size charge corrections, 15 runs: 1 to 4 s each on 4 vCPUs (AMD EPYC), summing to 36 s.", "Its runs, timed or not, include those on the perfect crystal, and the semilocal search for the defect's structures."]}}